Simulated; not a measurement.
{"formula": "TmNiSb", "space_group": "F-43m", "property": "Seebeck coefficient against doping and temperature", "of": {"carriers": "holes"}, "method": {"name": "Boltzmann equation at a constant relaxation time, on HSE06's bands without spin–orbit coupling, as our own script fitted them to its levels and r²SCAN's", "program": "Our DFT code and BoltzTraP2 26.3.1", "known_error": "In our tests on 16 doped crystals with gaps under 1 eV in r²SCAN, it missed 66 measured coefficients by 20 μV/K in the median, and nine in ten by under 70. Those tests were with spin–orbit coupling."}, "notes": ["BoltzTraP2 interpolated the bands from 196 k-points that symmetry leaves distinct, and misses further points near the edges by about 2 meV.", "In an intermetallic compound of a transition metal, HSE06 can make the gap far too wide.", "The undoped values hang on the gap, and the coefficient above all on the assumption that electrons and holes have the same relaxation time. At 300 K they hold only for a perfect crystal, since a real one's defects can outnumber so few carriers.", "Each mass is that of one parabolic band with as many holes and the same conductivity or Seebeck coefficient. Those are of the holes alone, and count the undoped crystal's own among them.", "While one sign of carrier conducts, the coefficient depends on how the relaxation time changes with energy, and not on its length. The second set of values has scattering in proportion to the density of states, which in doped crystals missed measurements by more, nearly always falling short, and sometimes had the wrong sign.", "The highest power factor is sought among the dopings of 10¹⁷ to 10²¹ per cm³ that give the coefficient the carriers' own sign, and leave the Fermi level within 0.5 eV of the gap.", "Doping only moves the Fermi level in the static crystal's bands, which is crude at 10²¹ per cm³. Phonon drag and polarons are left out, and whether the crystal can be so doped or so heated isn't calculated.", "The remaining notes are on the crystal's structure and ground state.", "Tm is calculated as trivalent, with its 4f electrons held in the core, so their moment and levels are left out. Its PAW file is pslibrary's, regenerated with an added f projector that was set by agreement with VASP.", "Tm's empty 4f level may really lie below the conduction band, and narrow the gap.", "The ground state's values with spin–orbit coupling are our DFT code's without it, plus the changes that VASP finds in r²SCAN, since our DFT code can't add it with our PAW files that hold 4f electrons in the core."], "caution": "Some of these results are doubtful; see the notes after them.", "values": {"net_doping_per_cm3": [1e+18, 1e+19, 1e+20, 1e+21], "seebeck_coefficient_microvolt_per_K": {"300 K": [441, 247, 89, 23], "600 K": [197, 315, 153, 45], "900 K": [69, 164, 194, 68]}, "seebeck_coefficient_with_scattering_by_density_of_states_microvolt_per_K": {"300 K": [392, 202, 58, 5], "600 K": [336, 278, 108, 11], "900 K": [216, 234, 145, 20]}, "conductivity_over_relaxation_time_1e18_per_ohm_m_s": {"300 K": [0.11, 1.1, 10, 74], "600 K": [0.33, 1.1, 10, 73], "900 K": [1.8, 2.2, 9.5, 71]}, "undoped_seebeck_coefficient_microvolt_per_K": {"300 K": 226, "600 K": 98, "900 K": 55}, "undoped_seebeck_coefficient_with_scattering_by_density_of_states_microvolt_per_K": {"300 K": 608, "600 K": 313, "900 K": 212}, "undoped_conductivity_over_relaxation_time_1e18_per_ohm_m_s": {"300 K": 0.0023, "600 K": 0.29, "900 K": 1.8}, "undoped_carriers_of_each_sign_per_cm3": {"300 K": 1.3e+16, "600 K": 1.8e+18, "900 K": 1.2e+19}, "fermi_level_below_the_valence_band_top_eV": {"300 K": [-0.07, 0.0, 0.11, 0.45], "600 K": [-0.15, -0.07, 0.08, 0.44], "900 K": [-0.14, -0.11, 0.05, 0.42]}, "conductivity_mass_in_electron_masses": {"300 K": [0.25, 0.25, 0.27, 0.38], "600 K": [0.27, 0.27, 0.28, 0.39], "900 K": [0.29, 0.29, 0.3, 0.4]}, "seebeck_mass_in_electron_masses": {"300 K": [0.66, 0.66, 0.67, 0.75], "600 K": [0.67, 0.67, 0.68, 0.76], "900 K": [0.68, 0.68, 0.69, 0.77]}, "highest_power_factor_over_relaxation_time_1e10_W_per_m_K2_s": {"300 K": 9.0, "600 K": 24, "900 K": 41}, "doping_at_that_power_factor_per_cm3": {"300 K": 4e+19, "600 K": 1e+20, "900 K": 2e+20}, "seebeck_coefficient_at_that_power_factor_microvolt_per_K": {"300 K": 138, "600 K": 140, "900 K": 138}, "gap_of_these_bands_eV": 0.41}, "structure": {"cell": {"a": 6.247}, "sites": [["Tm", "4a", 0, 0, 0], ["Ni", "4c", 0.25, 0.25, 0.25], ["Sb", "4b", 0.5, 0.5, 0.5]], "relaxed_in": "r²SCAN", "starting_structure": "a measured one from the Crystallography Open Database"}, "ground_state": {"method": "r²SCAN", "program": "our DFT code", "energy_above_hull_meV_per_atom": 0, "magnetic_order_without_4f_moments": "none"}, "notes_on_the_results": {"notes": ["The bands are r²SCAN's, corrected by a fit to HSE06's own levels at 58 k-points. Near the edges the fit misses a point that is left out of it by about 1 meV, on average.", "The bands have a gap of 0.41 eV, against a gap of 0.36 eV in r²SCAN. The 4f electrons of Tm are held in the core. That leaves out their moments, which would scatter the carriers, and their levels, which may lie in the gap and trap them.", "Within 0.3 eV of their top, the valence bands have maxima at Γ (one valley, shared by 3 bands).", "These bands leave out spin–orbit coupling, which our DFT code can't give with the PAW files that we made to hold 4f in the core. It would change the coefficient wherever it splits or moves a band's edge, and may well split the holes', which several bands share. In VASP's r²SCAN, the bands have a gap of 0.36 eV with it, and a gap of 0.37 eV without.", "The undoped crystal's own electrons and holes change the coefficient by 10 μV/K or more up to 10¹⁹ per cm³ at 600 K and up to 10¹⁹ at 900 K, and the second set's often at heavier doping and lower temperature too. Those values hang on the gap, and on giving electrons and holes the same relaxation time.", "The remaining notes are on the crystal's structure and ground state.", "Without spin–orbit coupling, a narrow gap in r²SCAN of a compound of Sb, Te, Hg or Tl can be too wide as well as too narrow."]}, "run_times": {"this_property": ["Our DFT code, r²SCAN single point with band energies, 6 runs (3 atoms, 7×7×7 k-mesh): from 4 s (bands at 10 k-points) to 7 s (bands at 97 k-points) on 4 vCPUs (AMD EPYC), summing to 33 s.", "Gaussian-process model of a hybrid's correction to the bands, 3 runs: 1 to 2 s each on 4 vCPUs (AMD EPYC), summing to 5 s.", "Our DFT code, HSE06 single point with band energies, 2 runs (3 atoms, 5×5×5 k-mesh, light settings): 56 s (bands at 20 k-points) and 99 s (bands at 28 k-points) on 16 vCPUs (AMD EPYC).", "BoltzTraP2, band interpolation and Boltzmann transport (3 atoms, 4 bands, 196 irreducible k-points): 15 s on 4 vCPUs (AMD EPYC).", "BoltzTraP2, band interpolation and search for valleys (3 atoms, 4 bands, 196 irreducible k-points): 17 s on 4 vCPUs (AMD EPYC).", "Together these used 46 vCPU-minutes."]}}